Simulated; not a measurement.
{"formula": "Pd7P3", "space_group": "R-3", "property": "surface energy and work function", "of": {"face": "(1 1 -2 0)", "termination": "2 Pd, with P at 0.35 Å beneath it as cut"}, "method": {"name": "r²SCAN on a slab", "program": "dft", "known_error": "In our r²SCAN tests, work functions were 0.2 eV too low on average and up to 0.7 (37 faces of 16 crystals), and five elements' mean surface energies within 21% of measurement; compounds' are untested."}, "notes": ["The surface stress is rough: in our test on one face of a metal, it went from 0.8 to 1.9 N/m with the mesh and the thickness.", "The cut breaks 32.5 Pd–Pd (2.78 to 3.09 Å) and 16.2 Pd–P (2.30 to 2.56 Å) bonds per nm², for the two new faces together.", "The slab is bare and stoichiometric. A learned potential (PET-OMat) chose its cut and starting positions, from which r²SCAN relaxed it. A reconstruction may have been missed, and no other thickness was tried."], "caution": "Some of these results are doubtful; see the notes after them.", "structure": {"cell": {"a": 11.984, "c": 7.126}, "sites": [["Pd", "6c", 0, 0, 0.1989], ["Pd", "18f", 0.0307, 0.2364, 0.3818], ["Pd", "18f", 0.072, 0.5736, 0.6516], ["P", "18f", 0.0089, 0.1931, 0.7177]], "relaxed_in": "r²SCAN", "starting_structure": "a calculated one from the Materials Project", "slab": {"atoms": 40, "thickness_A": 12.0, "surface_cell": {"a": 7.13, "b": 7.32, "gamma": 71.1}}}, "values": {"surface_energy_J_per_m2": 1.1, "work_function_eV": 4.94, "tensile_surface_stress_averaged_over_directions_N_per_m": 1.7, "outer_atoms_move_out_from_slab_middle_A": {"Pd": {"least": -0.7, "greatest": -0.22}}}, "ground_state": {"method": "r²SCAN", "program": "dft", "energy_above_hull_meV_per_atom": 5, "magnetic_order": "none"}, "notes_on_the_results": {"notes": ["Another cut of this face, which the learned potential puts about as low or lower, wasn't calculated to the end or failed a check.", "The remaining notes are on the crystal's structure and ground state.", "The crystal's relaxation began in space group R3 with 20 atoms in the primitive cell, and ended within 0.03 Å of the higher symmetry of space group R-3."]}, "run_times": {"this_property": ["The learned potential PET-OMat, first guess at the structure, which DFT may not use (20 atoms): 8 s on 4 vCPUs (AMD EPYC).", "The learned potential PET-OMat, screening and relaxations of candidate slabs, 5 runs: from 93 s (at most 112 atoms, 1 face) to 5.4 min (at most 112 atoms, 14 faces) on 16 vCPUs (AMD EPYC), summing to 13 min.", "r²SCAN relaxation in a fixed cell, 6 runs (cell with vacuum): from 1.9 min (40 atoms, 30 k-points, 5 steps) to 9.3 min (100 atoms, 10 k-points, 9 steps) on 16 vCPUs (Intel Xeon), summing to 26 min.", "r²SCAN single point, 9 runs: from 78 s (40 atoms, 64 k-points, cell with vacuum) to 8.2 min (100 atoms, 24 k-points, cell with vacuum) on 16 vCPUs, summing to 33 min.", "Together these used 19 vCPU-hours.", "These runs were for 6 cuts of its faces together."]}}